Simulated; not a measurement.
{"formula": "RbPuNbO6", "space_group": "C2", "property": "magnetic ground state among collinear orders", "method": {"name": "r²SCAN", "program": "dft", "known_error": "On compounds of Ce, Yb and the actinides in our tests, it told rightly whether a magnet has a net moment or is an antiferromagnet in 29 of 41, and gave moments to 30 of 43 that have no magnetic order."}, "notes": ["The moments are spins alone, and a site's is that within a sphere whose radius is about 0.4 of its atom's shortest bond.", "A label such as O3 counts that element's sites, in the structure's order.", "The values with spin–orbit coupling rest on a further run, with no atom moved and the spins started along c. All the others leave it out. A small change in an actinide's spin doesn't show that the coupling matters little.", "A partly filled 5f shell has several states in r²SCAN, and a calculation can end in one that is up to 0.1 eV per atom above the lowest, with another gap and another ranking of the magnetic orders.", "The moments on plutonium are the spins alone, without the orbital moment, which opposes the spin and is usually as large or larger. The real moments on plutonium, and their order, may be quite different, or they may vanish.", "r²SCAN puts the filled 5f levels of plutonium too high and the empty ones too low, so the real gap may be much wider than r²SCAN's, as it was by 1.5 to 2 eV in our tests of three dioxides."], "caution": "Some of these results are doubtful; see the notes after them.", "structure": {"cell": {"a": 5.298, "b": 10.488, "c": 6.115, "beta": 93.98}, "sites": [["Rb", "2a", 0, 0, 0], ["Pu", "2b", 0, 0.6854, 0.5], ["Nb", "2b", 0, 0.3797, 0.5], ["O", "4c", 0.1301, 0.504, 0.3284], ["O", "4c", 0.2129, 0.8195, 0.3201], ["O", "4c", 0.2158, 0.1958, 0.3152]], "relaxed_in": "r²SCAN", "starting_structure": "a calculated one from the Alexandria database"}, "values": {"magnetic_order": "ferromagnetic", "kind_of_order_is_decided_in_this_method": false, "net_moment_μB_per_formula_unit": 2.0, "magnetisation_T": 0.14, "site_moments_μB": {"Pu": 1.73, "O3": -0.1}, "with_spin_orbit": {"sizes_of_spin_moments_μB": {"Pu": 1.59}, "net_spin_moment_μB_per_formula_unit": 1.87}, "without_it_on_the_same_k_points": {"sizes_of_spin_moments_μB": {"Pu": 1.73}, "net_spin_moment_μB_per_formula_unit": 2.0}, "list_of_orders": [{"order": "parallel spins", "energy_meV_per_magnetic_atom": 0}, {"order": "spins opposed in none of the Pu–Pu pairs at 5.30 Å, none at 5.87 Å and all at 6.11 Å", "energy_meV_per_magnetic_atom": 0.0}, {"order": "spins opposed in all of the Pu–Pu pairs at 5.30 Å, half at 5.87 Å and all at 6.11 Å", "energy_meV_per_magnetic_atom": 0.2}, {"order": "spins opposed in all of the Pu–Pu pairs at 5.30 Å, half at 5.87 Å and none at 6.11 Å", "energy_meV_per_magnetic_atom": 0.2}]}, "ground_state": {"method": "r²SCAN", "program": "dft", "energy_above_hull_meV_per_atom": 69}, "notes_on_the_results": {"notes": ["By their coarse meshes of k-points, the list's energies can be several meV off.", "The lowest orders that were compared lie within 1 meV per magnetic atom of each other, so in this method the crystal would order only below about 10 K, if at all, unless other pairs of spins couple more strongly.", "The magnetic order is undecided, since the lowest states are too close to rank with confidence. One of them has opposed spins and no net moment, and the values are for another.", "This is the lowest state found from seven collinear starts. The list's distances and energies, per Pu, are from rougher runs with fewer k-points, on the structure relaxed from parallel spins. With the full k-points, and relaxed only where that promised a gain, the best other state lies within 0.1 meV per Pu of it. In the rougher runs, an opposed order at +0.2 meV per Pu has a gap in r²SCAN that is 0.08 eV wider than parallel spins'. The list leaves out further states, from +0.3 up."]}}